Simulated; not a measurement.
{"formula": "CsCoF6", "space_group": "C2/m", "property": "a calculation that gave no result", "of": {"calculation": "magnetocrystalline anisotropy", "settings": {"functional": "r2SCAN", "self-consistent": false}}, "method": {"name": "magnetocrystalline anisotropy, for the crystal as relaxed in r²SCAN+U (U = 2.3 eV on Co)", "program": "dft"}, "notes": ["The remaining notes are on the crystal's structure and ground state.", "In our tests on five chlorides and bromides, the gap in r²SCAN with a U was up to 1.5 eV too narrow. We have tested no fluoride, whose gap may be several eV too narrow.", "r²SCAN+U can choose the wrong magnetic order, or give one to a crystal that really has none.", "With a U, an order of the d orbitals can distort a crystal far more than it really does."], "structure": {"cell": {"a": 9.983, "b": 5.535, "c": 6.098, "beta": 125.09}, "sites": [["Cs", "2a", 0, 0, 0], ["Co", "2d", 0, 0.5, 0.5], ["F", "4i", 0.4154, 0, 0.6864], ["F", "8j", 0.1398, 0.2778, 0.7102]], "relaxed_in": "r²SCAN+U (U = 2.3 eV on Co)", "starting_structure": "a calculated one, made by putting other elements into a structure from the Materials Project or the Crystallography Open Database and relaxing it with the learned potential PET-OMat"}, "ground_state": {"method": "r²SCAN+U", "program": "dft", "energy_above_hull_meV_per_atom": 0, "magnetic_order": "antiferromagnetic"}, "notes_on_the_results": {"notes": ["The anisotropy is not settled, since second variation comes out unstable, and self-consistent runs alone aren't made for an order of so low a symmetry. The finest k-mesh has 75 points, with a smearing of 0.05 eV. An unstable response may be the method's fault, or the calculated collinear order may be no minimum.", "The remaining notes are on the crystal's structure and ground state.", "The crystal's relaxation began in space group R-3m with 8 atoms in the primitive cell, and didn't keep that symmetry."]}, "run_times": {"this_calculation": ["r²SCAN single point with force-theorem magnetic anisotropy, stopped by an error, 3 runs (16 atoms, 32 k-points, spin-polarised): 34 s to 3.0 min each on 16 vCPUs (Intel Xeon), summing to 6.0 min.", "r²SCAN single point (16 atoms, 32 k-points, spin-polarised): 97 s on 4 vCPUs (Intel Xeon).", "r²SCAN single point (16 atoms, 75 k-points, spin-polarised): 2.9 min on 16 vCPUs (Intel Xeon).", "pymatgen, Ewald sums of magnetic dipoles: 1 s on 4 vCPUs (AMD EPYC).", "Together these used 2.5 vCPU-hours."]}}